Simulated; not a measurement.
{"formula": "RbBiIn2Br6", "space_group": "R3", "property": "refractive index and optical absorption", "method": {"name": "r²SCAN+rVV10 by independent particles, moved to HSE06's gap, without excitons, local fields, phonons or spin–orbit coupling", "program": "dft", "known_error": "In our tests on 54 crystals with direct gaps over 1.2 eV, it missed the refractive index measured below the gap by 3% on average, while Abbe numbers were about a quarter too high, and absorption near the edge was often only half the measured."}, "notes": ["If p, d or f levels of Bi form a band edge, spin–orbit coupling mixes them, which can brighten a weak or forbidden transition, though not one that parity forbids, and can shrink the spread between polarisations.", "The onsets share the error of HSE06's gap. In our tests on 56 compounds of Tl, Pb or Bi, HSE06 without spin–orbit coupling missed the measured gap by 0.5 eV on average, and was usually too wide.", "Coordinates of k are in the reciprocal axes of the conventional cell.", "The remaining notes are on the crystal's structure and ground state.", "Without spin–orbit coupling, the gap in r²SCAN+rVV10 of a compound of Pb, Bi or Po can be far wider than the real one, as it is in PbTe and Bi₂Te₃.", "With spin–orbit coupling a gap in r²SCAN+rVV10 is usually too narrow, so it needn't be nearer the real one than the gap without."], "caution": "Some of these results are doubtful; see the notes after them.", "structure": {"cell": {"a": 8.407, "c": 18.108}, "sites": [["Rb", "3a", 0, 0, 0], ["Bi", "3a", 0, 0, 0.4661], ["In", "3a", 0, 0, 0.2373], ["In", "3a", 0, 0, 0.7612], ["Br", "9b", 0.0106, 0.747, 0.363], ["Br", "9b", 0.008, 0.4012, 0.21]], "relaxed_in": "r²SCAN+rVV10", "starting_structure": "a calculated one from the Alexandria database"}, "values": {"refractive_index_at_long_wavelengths": 2.11, "electronic_permittivity": 4.47, "refractive_index_at_589_nm": 2.24, "refractive_index_at_589_nm_by_polarisation": {"across c": 2.24, "along c": 2.22}, "birefringence_at_long_wavelengths": 0.025, "birefringence_at_589_nm": 0.028, "abbe_number": 12, "onset_of_direct_absorption_at_1_per_μm_eV": 3.19, "onset_above_band_gap_eV": 0.05, "onset_of_direct_absorption_at_10_per_μm_eV": 3.64, "direct_absorption_at_589_nm_per_μm": 0, "efficiency_of_an_ideal_solar_cell_0.5_μm_thick_by_direct_absorption_percent": 2.7}, "ground_state": {"method": "r²SCAN+rVV10", "program": "dft", "energy_above_hull_meV_per_atom": 118, "magnetic_order": "none"}, "notes_on_the_results": {"notes": ["Every transition is moved up by 0.44 eV, which makes the least direct gap 3.15 eV, as in HSE06. That is also its band gap, to within 0.02 eV.", "The transition across r²SCAN+rVV10's least direct gap, at the zone-boundary point k = (0, 0, 1.5), is forbidden or nearly so: its Kane energy 2|p|²/m is under 0.01 eV. The first transition at that point whose mean Kane energy is 1 eV or more lies 1.20 eV higher.", "Some polarisation reaches 1 per μm at 3.18 eV, and at 3.42 eV all of them do, a spread of 0.25 eV. By axis, it is first reached at 3.18 eV across c and 3.42 eV along c.", "Up to 10 eV, the mean ε₂, smoothed by 0.1 eV, has a peak of 9.4 at 5.6 eV.", "Sunlight (AM1.5G) offers 1.2 mA/cm² above the band gap of 3.14 eV, of which a film 500 nm thick on a mirror, with no reflection at its front, absorbs 1.1. With only the radiative loss of a perfect absorber with that gap, a film's efficiency would be 2.7%.", "Spin–orbit coupling, which is left out, narrows the least direct gap by 0.70 eV, and may move the onsets by as much. The Abbe number would be lower, with the edge so near to blue light. A solar cell's efficiency could be far from this one.", "The remaining notes are on the crystal's structure and ground state.", "The crystal's relaxation moved far from the starting structure."]}, "run_times": {"this_property": ["HSE06 single point with band energies (10 atoms, 3×3×3 k-mesh, bands at 4 k-points): 51 s on 16 vCPUs (Intel Xeon).", "r²SCAN+rVV10 single point with independent-particle optics (10 atoms, 50 k-points, 109 bands, k·p interpolation between the k-points): 25 s on 4 vCPUs (AMD EPYC).", "r²SCAN+rVV10 single point with independent-particle optics (10 atoms, 50 k-points, 1 k-point for the optics, 26 empty bands): 25 s on 4 vCPUs (AMD EPYC).", "Together these used 17 vCPU-minutes."]}}